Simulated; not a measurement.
{"material": "Pm-3n W(100) on Pm-3m ThTe(110)", "family": "joints between two conductors", "design": {"substrate": "ThTe", "film": "W Pm-3n", "fit": 1}, "method": "One abrupt interface between two stoichiometric slabs in vacuum, at 0 K, with the film strained to the substrate. Indices are on the axes of each space group's standard setting. Each crystal was relaxed beforehand in r²SCAN+rVV10 in VASP. The learned potential PET-MAD ranked its faces and endings, and with D3 chose the arrangement, and but for magnetic metals and some other magnets set the film's thinning and inner displacements and each slab's far face, which DFT holds as they are. r²SCAN+rVV10 in our DFT code (PAW, 480 eV, dipole correction) relaxed up to 6 Å on each side of the interface, and the same atoms of each slab alone, for up to three pairs of endings. The values are those of the pair with the highest work of separation less the cost of its two cuts, which is the potential's less what the bare slabs gain in DFT.", "check_against_measurements": {"summary": "The works were compared with published values for 30 pairs. The 6 pairs of solid elements, whose values rest on estimated surface energies, were 0.27 J/m² off (root mean square), but the 24 of a metal on a carbide, nitride or boride, mostly measured as liquid drops and then raised by 28% (the median by which the solid metals' calculated surface energies exceed their liquids' measured surface tensions), were 1.3 J/m² too high on average, and their differences hardly beat predicting none (1.15 against 1.26 J/m²). The work functions of 41 faces, nearly all of elements, were 0.31 eV off, and 0.11 eV too low on average. Works between other compounds, and the distance, are unchecked. About a fifth of the library was added after this comparison: most of its magnets, ordered alloys and semimetals, every crystal of over 24 atoms, and those with Pr, Nd or a noble gas.", "properties": {"work of separation": {"bar": "missed, with an error in a change of 1.18 J/m², against a bar of 0.45 and 1.44 for predicting no change", "least_change_taken_as_resolved": "1.45 J/m²"}, "contact potential": {"bar": "missed, with an error in a change of 0.41 eV, against a bar of 0.30 and 0.82 for predicting no change", "least_change_taken_as_resolved": "0.45 eV"}}}, "warnings": ["Nothing tests whether the two crystals would react, or whether this interface could be grown. Other faces, endings or oxygen contents can give very different values."], "substrate": {"formula": "ThTe", "space_group": "Pm-3m", "lattice_lengths_A": [3.852, 3.852, 3.852], "face": "(110)", "cells_in_the_ending": 1, "outer_planes_before_relaxing": "ThTe, ThTe at 2.7 Å", "bare_work_function_eV": 2.62}, "film": {"formula": "W", "space_group": "Pm-3n", "lattice_lengths_A": [5.037, 5.037, 5.037], "face": "(100)", "cells_in_the_ending": 1, "outer_planes_before_relaxing": "W₃, W at 1.3 Å, W₃ at 2.5 Å", "note": "The lattice lengths are the unstrained crystal's, and the bare levels the strained film's.", "bare_work_function_eV": 5.14}, "fit": "5 cells of W(100) on 6 of ThTe(110), with [02-1] along [1-10], in 125.9 Å² and 160 atoms; the film is strained by +2.6% and −3.3% in the plane and +0.4% along its normal", "values": {"work_of_separation_J_per_m2": 3.01, "shortest_distance_across_A": 2.8, "contact_potential_eV": 2.52}, "standard_errors": {}, "definitions": {"work_of_separation_J_per_m2": "The energy to part the interface into two relaxed slabs, with the film still strained.", "shortest_distance_across_A": "The shortest distance between an atom of the substrate and one of the film.", "contact_potential_eV": "The film's work function less the substrate's, on the bare faces that join."}, "search": ["the learned potential PET-MAD, with D3's dispersion, relaxed 32 placings of 2 pairs of endings, and has a work of separation of 3.06 J/m² for this one", "ThTe ends, before relaxing and in one cell of its face, in ThTe, ThTe at 2.7 Å", "W ends, before relaxing and in one cell of its face, in W₃, W at 1.3 Å, W₃ at 2.5 Å"], "other_endings": ["in the same DFT with W ending in W, W₃ at 1.3 Å, W at 2.5 Å, which ranks 0.42 J/m² behind: contact potential +1.73 eV and work of separation 2.58 J/m² (its joined cell's furthest atom, of Th, moved 0.54 Å)"], "bonding": "shortest distance across 2.80 Å (W–Te, the film's atom first); contacts within 1.17 times their covalent radii and 0.7 Å of both atoms' shortest: W–Te 10.3 per nm² at 2.80–3.38 Å, W–Th 12.7 per nm² at 2.81–3.52 Å", "structure": {"cell_A": [[0.0, 10.895, 0.0], [-11.556, 0.0, 0.0], [0.0, 0.0, 38.4]], "symbols": "Th Te Th Te Th Te Th Te Th Te Th Te Th Te Th Te Th Te Th Te Th Te Th Te Th Te Th Te Th Te Th Te Th Te Th Te Th Te Th Te Th Te Th Te Th Te Th Te Th Te Th Te Th Te Th Te Th Te Th Te W W W W W W W W W W W W W W W W W W W W W W W W W W W W W W W W W W W W W W W W W W W W W W W W W W W W W W W W W W W W W W W W W W W W W W W W W W W W W W W W W W W W W W W W W W W W W W W W W W W W", "substrate_atoms": 60, "positions_from_the_learned_potential_A": [[-7.72, 0.01, 7.24], [-5.79, 2.73, 6.9], [-7.71, 2.73, 9.72], [-5.78, 0.0, 9.78], [-7.7, 0.0, 12.46], [-5.78, 2.72, 12.46], [-7.7, 2.71, 15.11], [-5.82, 0.01, 15.12], [-8.09, 0.14, 18.21], [-5.78, 2.81, 17.75], [-7.72, 5.46, 7.24], [-5.79, 8.18, 6.9], [-7.71, 8.17, 9.72], [-5.78, 5.45, 9.78], [-7.7, 5.45, 12.46], [-5.78, 8.17, 12.46], [-7.7, 8.21, 15.12], [-5.72, 5.47, 15.06], [-7.54, 5.48, 17.69], [-5.78, 8.23, 17.93], [-3.87, 0.01, 7.24], [-1.94, 2.73, 6.9], [-3.86, 2.73, 9.72], [-1.93, 0.0, 9.78], [-3.85, 0.0, 12.46], [-1.93, 2.72, 12.46], [-3.85, 2.72, 15.12], [-1.95, 10.87, 15.13], [-4.03, 0.03, 17.85], [-1.91, 2.62, 17.8], [-3.87, 5.46, 7.24], [-1.94, 8.18, 6.9], [-3.86, 8.17, 9.72], [-1.93, 5.45, 9.78], [-3.85, 5.45, 12.46], [-1.93, 8.17, 12.46], [-3.85, 8.18, 15.15], [-1.87, 5.44, 15.16], [-3.73, 5.43, 17.86], [-2.0, 8.13, 17.98], [-0.01, 0.01, 7.24], [-9.64, 2.73, 6.9], [-0.01, 2.73, 9.72], [-9.64, 0.0, 9.78], [0.0, 0.0, 12.46], [-9.63, 2.72, 12.46], [-0.02, 2.7, 15.12], [-9.65, 10.89, 15.18], [-0.16, 10.68, 17.84], [-9.65, 2.78, 17.77], [-0.01, 5.46, 7.24], [-9.64, 8.18, 6.9], [-0.01, 8.17, 9.72], [-9.64, 5.45, 9.78], [0.0, 5.45, 12.46], [-9.63, 8.17, 12.46], [-11.55, 8.13, 15.13], [-9.63, 5.44, 15.14], [-11.3, 5.38, 18.24], [-9.5, 8.05, 17.94], [-6.28, 7.24, 31.5], [-8.59, 6.15, 30.54], [-6.29, 4.52, 30.29], [-3.96, 5.61, 30.29], [-6.29, 7.24, 29.11], [-5.13, 5.06, 27.84], [-8.04, 5.06, 27.87], [-6.85, 2.88, 27.87], [-6.28, 7.24, 26.57], [-8.6, 6.15, 25.33], [-6.28, 4.51, 25.33], [-3.98, 5.61, 25.33], [-6.3, 7.24, 24.01], [-5.16, 5.05, 22.89], [-8.05, 5.04, 22.83], [-6.85, 2.87, 22.82], [-6.31, 7.2, 21.38], [-8.71, 6.18, 20.28], [-6.28, 4.5, 20.42], [-4.02, 5.58, 20.64], [-1.66, 9.42, 31.5], [-3.97, 8.33, 30.54], [-1.67, 6.7, 30.29], [-10.9, 7.79, 30.29], [-1.66, 9.42, 29.11], [-0.51, 7.24, 27.84], [-3.41, 7.24, 27.87], [-2.23, 5.06, 27.87], [-1.66, 9.42, 26.57], [-3.97, 8.33, 25.33], [-1.66, 6.68, 25.33], [-10.91, 7.79, 25.33], [-1.65, 9.41, 24.02], [-0.51, 7.24, 22.84], [-3.4, 7.25, 22.85], [-2.22, 5.06, 22.88], [-1.67, 9.43, 21.4], [-3.96, 8.29, 20.2], [-1.69, 6.68, 20.44], [-10.99, 7.87, 20.46], [-3.97, 2.88, 31.5], [-6.28, 1.8, 30.54], [-3.98, 0.16, 30.29], [-1.65, 1.25, 30.29], [-3.97, 2.88, 29.11], [-2.82, 0.7, 27.84], [-5.72, 0.7, 27.87], [-4.54, 9.42, 27.87], [-3.97, 2.88, 26.57], [-6.29, 1.79, 25.33], [-3.97, 0.15, 25.33], [-1.67, 1.26, 25.33], [-3.97, 2.88, 24.03], [-2.78, 0.71, 22.89], [-5.71, 0.7, 22.87], [-4.55, 9.39, 22.85], [-3.95, 2.88, 21.41], [-6.17, 1.74, 20.26], [-3.91, 0.14, 20.64], [-1.66, 1.24, 20.39], [-10.9, 5.06, 31.5], [-1.66, 3.98, 30.54], [-10.92, 2.34, 30.29], [-8.58, 3.43, 30.29], [-10.91, 5.06, 29.11], [-9.75, 2.88, 27.84], [-1.1, 2.88, 27.87], [-11.47, 0.7, 27.87], [-10.91, 5.06, 26.57], [-1.66, 3.97, 25.33], [-10.9, 2.33, 25.33], [-8.6, 3.43, 25.33], [-10.9, 5.05, 24.02], [-9.75, 2.89, 22.8], [-1.09, 2.89, 22.81], [-11.46, 0.72, 22.84], [-10.98, 5.06, 21.41], [-1.75, 3.98, 20.22], [-10.89, 2.35, 20.41], [-8.6, 3.48, 20.38], [-8.59, 0.7, 31.5], [-10.91, 10.51, 30.54], [-8.6, 8.88, 30.29], [-6.27, 9.96, 30.29], [-8.6, 0.7, 29.11], [-7.44, 9.42, 27.84], [-10.35, 9.42, 27.87], [-9.16, 7.24, 27.87], [-8.6, 0.7, 26.57], [-10.91, 10.51, 25.33], [-8.59, 8.86, 25.33], [-6.29, 9.97, 25.33], [-8.59, 0.72, 24.03], [-7.42, 9.42, 22.86], [-10.33, 9.43, 22.86], [-9.18, 7.23, 22.82], [-8.48, 0.73, 21.41], [-10.82, 10.58, 20.41], [-8.57, 8.88, 20.52], [-6.23, 9.91, 20.45]], "relaxed_positions_A": [[-7.72, 0.01, 7.24], [-5.79, 2.73, 6.9], [-7.71, 2.73, 9.72], [-5.78, 0.0, 9.78], [-7.7, 0.0, 12.46], [-5.78, 2.72, 12.46], [-7.71, 2.74, 15.17], [-5.8, 0.01, 15.11], [-8.02, 0.09, 18.22], [-5.79, 2.77, 17.79], [-7.72, 5.46, 7.24], [-5.79, 8.18, 6.9], [-7.71, 8.17, 9.72], [-5.78, 5.45, 9.78], [-7.7, 5.45, 12.46], [-5.78, 8.17, 12.46], [-7.7, 8.21, 15.17], [-5.76, 5.47, 15.09], [-7.6, 5.49, 17.83], [-5.77, 8.25, 17.94], [-3.87, 0.01, 7.24], [-1.94, 2.73, 6.9], [-3.86, 2.73, 9.72], [-1.93, 0.0, 9.78], [-3.85, 0.0, 12.46], [-1.93, 2.72, 12.46], [-3.85, 2.72, 15.16], [-1.94, 10.88, 15.12], [-3.92, 0.01, 17.88], [-1.92, 2.67, 17.84], [-3.87, 5.46, 7.24], [-1.94, 8.18, 6.9], [-3.86, 8.17, 9.72], [-1.93, 5.45, 9.78], [-3.85, 5.45, 12.46], [-1.93, 8.17, 12.46], [-3.86, 8.18, 15.18], [-1.91, 5.44, 15.12], [-3.81, 5.43, 17.88], [-1.98, 8.14, 17.94], [-0.01, 0.01, 7.24], [-9.64, 2.73, 6.9], [-0.01, 2.73, 9.72], [-9.64, 0.0, 9.78], [0.0, 0.0, 12.46], [-9.63, 2.72, 12.46], [-0.01, 2.73, 15.18], [-9.65, 10.9, 15.13], [-0.09, 10.79, 17.85], [-9.66, 2.75, 17.86], [-0.01, 5.46, 7.24], [-9.64, 8.18, 6.9], [-0.01, 8.17, 9.72], [-9.64, 5.45, 9.78], [0.0, 5.45, 12.46], [-9.63, 8.17, 12.46], [-11.56, 8.13, 15.17], [-9.63, 5.45, 15.12], [-11.29, 5.41, 18.28], [-9.58, 8.12, 17.92], [-6.25, 7.21, 31.59], [-8.56, 6.12, 30.63], [-6.26, 4.49, 30.38], [-3.93, 5.57, 30.38], [-6.25, 7.21, 29.21], [-5.1, 5.03, 27.93], [-8.0, 5.03, 27.96], [-6.81, 2.85, 27.96], [-6.25, 7.21, 26.66], [-8.56, 6.12, 25.42], [-6.25, 4.47, 25.42], [-3.95, 5.58, 25.43], [-6.26, 7.2, 24.1], [-5.13, 5.01, 22.95], [-7.99, 5.02, 22.93], [-6.83, 2.84, 22.9], [-6.28, 7.17, 21.47], [-8.65, 6.11, 20.46], [-6.23, 4.45, 20.49], [-3.97, 5.56, 20.69], [-1.62, 9.39, 31.59], [-3.94, 8.3, 30.63], [-1.64, 6.67, 30.38], [-10.86, 7.75, 30.38], [-1.63, 9.39, 29.21], [-0.47, 7.21, 27.93], [-3.38, 7.21, 27.96], [-2.19, 5.03, 27.96], [-1.63, 9.38, 26.66], [-3.94, 8.3, 25.42], [-1.63, 6.65, 25.42], [-10.88, 7.76, 25.43], [-1.63, 9.39, 24.1], [-0.48, 7.21, 22.92], [-3.35, 7.22, 22.92], [-2.2, 5.03, 22.95], [-1.63, 9.4, 21.47], [-3.93, 8.27, 20.29], [-1.65, 6.69, 20.49], [-10.92, 7.81, 20.54], [-3.94, 2.85, 31.59], [-6.25, 1.76, 30.63], [-3.95, 0.13, 30.38], [-1.62, 1.22, 30.38], [-3.94, 2.85, 29.21], [-2.78, 0.67, 27.93], [-5.69, 0.67, 27.96], [-4.5, 9.38, 27.96], [-3.94, 2.85, 26.66], [-6.25, 1.76, 25.42], [-3.94, 0.12, 25.42], [-1.63, 1.22, 25.43], [-3.94, 2.85, 24.11], [-2.75, 0.68, 22.96], [-5.67, 0.66, 22.95], [-4.53, 9.36, 22.93], [-3.93, 2.85, 21.5], [-6.16, 1.71, 20.35], [-3.89, 0.11, 20.69], [-1.63, 1.24, 20.47], [-10.87, 5.03, 31.59], [-1.63, 3.94, 30.63], [-10.88, 2.31, 30.38], [-8.55, 3.4, 30.38], [-10.87, 5.03, 29.21], [-9.72, 2.85, 27.93], [-1.07, 2.85, 27.96], [-11.44, 0.67, 27.96], [-10.87, 5.03, 26.66], [-1.63, 3.94, 25.42], [-10.87, 2.29, 25.42], [-8.57, 3.4, 25.43], [-10.88, 5.02, 24.09], [-9.71, 2.85, 22.89], [-1.05, 2.85, 22.89], [-11.45, 0.68, 22.94], [-10.96, 5.03, 21.48], [-1.7, 3.97, 20.33], [-10.86, 2.31, 20.51], [-8.55, 3.41, 20.5], [-8.56, 0.67, 31.59], [-10.87, 10.48, 30.63], [-8.57, 8.84, 30.38], [-6.24, 9.93, 30.38], [-8.56, 0.67, 29.21], [-7.41, 9.39, 27.93], [-10.31, 9.39, 27.96], [-9.12, 7.21, 27.96], [-8.56, 0.67, 26.66], [-10.87, 10.48, 25.42], [-8.56, 8.83, 25.42], [-6.26, 9.94, 25.43], [-8.55, 0.68, 24.09], [-7.39, 9.38, 22.93], [-10.28, 9.4, 22.94], [-9.15, 7.2, 22.93], [-8.44, 0.68, 21.46], [-10.8, 10.53, 20.52], [-8.54, 8.83, 20.56], [-6.21, 9.86, 20.51]], "largest_force_eV_per_A": 0.06}, "run_times": ["structure search with the learned potential PET-MAD and D3 (160 atoms): 296 s on 16 vCPUs (AMD EPYC).", "r²SCAN+rVV10 relaxation of a slab in our DFT code, 5 runs (60 to 160 atoms): 62 to 1,443 s each on 16 vCPUs (Intel Xeon).", "r²SCAN+rVV10 single point of a slab in our DFT code, 2 runs (160 atoms): 322 to 624 s each on 60 vCPUs (AMD EPYC).", "r²SCAN+rVV10 single point of a slab in our DFT code, 3 runs (60 to 100 atoms): 70 to 305 s each on 16 vCPUs (AMD EPYC, Intel Xeon)."]}